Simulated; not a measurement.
{"formula": "RbBiGeS4", "space_group": "P2_1/c", "property": "relaxed structure and ground state", "method": {"name": "MS2", "program": "VASP 6.6.1", "in_general": "The crystal is relaxed with density functional theory in VASP, a plane-wave PAW code, using MS2, a meta-GGA functional, with spin. DFT starts from a learned potential's guess (PET-MAD or PET-OMat) where that lies near the starting structure, and from the starting structure too where the guess goes far. A few collinear magnetic orders are tried wherever a moment survives, and the relaxation keeps the starting symmetry unless such an order lowers it. All this is at 0 K, for perfectly ordered crystals, without zero-point energy, spin–orbit coupling, a Hubbard U or long-range dispersion forces. VASP gives the energies, forces and stresses, and our own optimiser moves the atoms and the cell, with the stress corrected for the finite cutoff. In our tests, runs on one structure settled in states up to 0.17 eV per atom apart, and volumes were up to 8% too small.", "caveats": ["Spin–orbit coupling, which is left out, may narrow this gap. In our tests on 266 insulators with bismuth, pooled over methods from PBE and r²SCAN to hybrids and G₀W₀, it took 0.45 eV off the gap in the median, and up to 1.7."]}, "structure": {"cell": {"a": 6.604, "b": 6.846, "c": 17.967, "beta": 107.67}, "sites": [["Rb", "4e", 0.2247, 0.2477, 0.4659], ["Bi", "4e", 0.2653, 0.2012, 0.2208], ["Ge", "4e", 0.2875, 0.7317, 0.8387], ["S", "4e", 0.0795, 0.7487, 0.4134], ["S", "4e", 0.0842, 0.6679, 0.7177], ["S", "4e", 0.4806, 0.5075, 0.1368], ["S", "4e", 0.5097, 0.0057, 0.1473]], "relaxed_in": "MS2", "starting_structure": "a measured one from the Crystallography Open Database", "before_relaxation": {"space_group": "P2_1/c", "cell": {"a": 6.586, "b": 6.856, "c": 17.981, "beta": 109.07}, "sites": [["Rb", "4e", 0.2097, 0.2431, 0.4646], ["Bi", "4e", 0.2653, 0.1829, 0.2193], ["Ge", "4e", 0.2988, 0.7263, 0.8437], ["S", "4e", 0.087, 0.7398, 0.4152], ["S", "4e", 0.0954, 0.6712, 0.719], ["S", "4e", 0.4796, 0.521, 0.1309], ["S", "4e", 0.4964, 0.0103, 0.1426]]}}, "values": {"volume_Å3_per_atom": 27.64, "density_g_per_cm3": 4.25, "formation_energy_eV_per_atom": -0.722, "band_gap_eV": 2.14, "least_direct_gap_eV": 2.26, "magnetic_order": "none"}, "measured": ["Measured at 153 K: a = 6.586 Å, b = 6.856 Å, c = 17.981 Å and β = 109.07° (Yao et al., Inorganic Chemistry, 2002; COD 4319064). The relaxed volume is 0.9% larger. In the measured cell, the relaxed fractional coordinates put every atom within 0.14 Å of its measured place."], "notes_on_the_results": {"notes": ["Relaxed RbBiGeS₄: space group P2_1/c, 28 atoms in the primitive cell, 27.64 Å³ per atom, 4.25 g/cm³", "Neighbours: Rb has 8 S at 3.36 to 3.64 Å. Bi has 7 S at 2.73 to 3.17 Å. Ge has 4 S at 2.19 to 2.22 Å [GeS₄ tetrahedron, angles 103 to 117°]. S1 has 1 Ge at 2.20 Å, 1 Bi at 2.79 Å (Ge–S–Bi 89°) and 3 Rb (1 at 3.37, 1 at 3.60 and 1 at 3.61 Å). S2 has 1 Ge at 2.22 Å, 2 Bi at 2.79 and 2.98 Å and 1 Rb at 3.36 Å. S3 has 1 Ge at 2.19 Å, 2 Bi at 2.92 and 3.16 Å and 2 Rb at 3.48 and 3.49 Å. S4 has 1 Ge at 2.21 Å, 2 Bi at 2.73 and 3.17 Å and 2 Rb at 3.54 and 3.64 Å. The shortest Bi–Ge distance is 3.46 Å and Rb–Ge 3.98 Å.", "Formation energy: −0.722 eV per atom, from bcc Rb (space group Im-3m), rhombohedral Bi (space group R-3m), Ge (space group Fd-3m) and orthorhombic S₈ (space group Fddd).", "Magnetism: no moments survive from a start with parallel spins.", "Band gap (MS2): 2.14 eV, indirect, from a point near k = (0.23, 0.18, −0.49) to the zone-boundary point k = (0.5, 0, 0). The least direct gap is 2.26 eV, at the zone-boundary point k = (0.5, 0, 0). Spin–orbit coupling, which is left out, may narrow this gap. In our tests on 266 insulators with bismuth, pooled over methods from PBE and r²SCAN to hybrids and G₀W₀, it took 0.45 eV off the gap in the median, and up to 1.7. Here k is in the reciprocal axes of the conventional cell."]}, "run_times": {"this_calculation": ["VASP, MS2 single point, 2 runs (28 atoms): 5.9 min (9 k-points, spin-polarised, light settings) and 12 min (32 k-points) on 16 vCPUs.", "The learned potential PET-OMat, finite-difference Hessian to precondition DFT's relaxation (28 atoms): 13 s on 4 vCPUs (AMD EPYC).", "VASP, MS2 relaxation (28 atoms, 9 k-points, 4 steps): 20 min on 16 vCPUs (Intel Xeon).", "VASP, MS2 single point with band energies (28 atoms, 12 k-points, bands at 99 k-points): 62 min on 16 vCPUs (AMD EPYC).", "Together these used 27 vCPU-hours."]}}